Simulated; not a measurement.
{"material": "amorphous Al₅₇Si₂₃K₂₀ oxide", "nominal_atomic_percent": {"Al": 23.6, "K": 8.28, "O": 58.59, "Si": 9.52}, "how_its_cells_were_made": "The learned potential PET-MAD-S 1.6 cooled 6 melts of about 100 atoms (starting temperature 3900 to 4300 K) at 85 to 95 K/ps, with its pressure corrected to DFT's, to 45% of their starting temperature, and then to 300 K in a few ps. VASP, in r²SCAN+rVV10 without spin, then relaxed each glass's atoms and volume at 0 K. Springs kept the hot anions from pairing. So fast a quench leaves more disorder than a real glass has, and the composition may really crystallise or unmix.", "cells": 6, "density": {"method": "The volume that VASP's r²SCAN+rVV10 gave after the learned potential's quench.", "known_error": "It was 4% from the measured density (root mean square) in 45 oxide glasses and dense films.", "caution": "Some of these results are doubtful; see the notes after them.", "g_per_cm3": 2.51, "notes_on_the_results": {"caution": ["In cell 3, 7.5% of the volume lies over 2.2 Å from any atom, where another cell of this glass has 1%. Such holes can put the density, the conductivity and the dielectric constants far under a dense film's."]}}, "thermal_conductivity": {"method": "Calculated by the harmonic theory of Allen and Feldman, in r²SCAN+rVV10 without spin, by our plane-wave PAW DFT code. That relaxed each cell's atoms again at its volume, to 0.003 eV/Å, and found its force constants by perturbation theory, at 500 eV and Γ. They were interpolated to 4×4×4 wavevectors, with the long-ranged forces of the Born charges. A mode's diffusivity sums its couplings to the others by the heat flux, and we gave that sum's delta function a Gaussian's standard deviation of 1.3 to 1.4 meV, which is four spacings of the lower half of the modes. The modes have Bose–Einstein statistics, and the structure is frozen at every temperature. Anharmonicity, the long free paths of sound waves, any electrons' heat and a film's interfaces are left out.", "known_error": "It usually reads low, and it failed its check on films. For about 55 bulk oxide glasses at room temperature, it gave a median 0.8 of the measured value, and 0.65 to 1.1 for eight in ten. About a quarter of those were measured as diffusivities, which we multiplied by our own heat capacities. For 19 oxide and nitride films the median was 0.8 too, but that range was 0.5 to 1.6, and it predicted the changes between one laboratory's films no better than assuming none. In–Zn and In–Ga–Zn oxides read 0.45 to 0.75, and no oxide of Hf or Zr could be checked. Other temperatures are nearly unchecked, and the cold values can be much lower still, as Si₃N₄'s was at 100 K.", "numerical_tests": "In tests on three to fourteen oxide cells each, other k-points, a higher cutoff or HSE06 moved the value at 300 K by under 2%. Twice the atoms moved Al₂O₃'s by 2%, and SiO₂'s by −1 ± 8%. VASP's force constants, with our own sum, agreed within 3% in two cells.", "at_300_k_w_per_m_k": 0.838, "its_standard_error_over_the_cells": 0.03, "by_cell_at_300_k_w_per_m_k": {"1": 0.797, "2": 0.807, "3": 0.737, "4": 0.83, "5": 0.881, "6": 0.975}, "thermal_diffusivity_at_300_k_mm2_per_s": 0.44, "by_temperature_w_per_m_k": {"100 K": 0.407, "150 K": 0.573, "200 K": 0.69, "250 K": 0.775, "300 K": 0.838, "400 K": 0.92, "500 K": 0.969, "600 K": 1.0}}, "minimum_thermal_conductivity": {"method": "Cahill and Pohl's formula, for comparison, with the speeds of sound from Voigt's averages of VASP's r²SCAN+rVV10 elastic constants. For those a learned potential proposed how the ions follow a strain.", "known_error": "For about 75 oxides and nitrides, the value at 300 K was a median 1.0 times the measured one, and 0.7 to 1.6 for eight in ten. Such cells' Young's moduli average about a fifth under the measured ones, so the speeds are probably a tenth low.", "longitudinal_and_transverse_speeds_km_per_s": [5.79, 3.32], "at_300_k_w_per_m_k": 1.0, "at_high_temperature_w_per_m_k": 1.2}, "thermodynamics": {"method": "Our harmonic sums over the same r²SCAN+rVV10 modes of our DFT code, at constant volume.", "known_error": "They weren't checked against measurements. They leave out anharmonicity, expansion, the glass transition and the configurational entropy.", "heat_capacity_j_per_g_k": {"100 K": 0.295, "150 K": 0.445, "200 K": 0.571, "250 K": 0.674, "300 K": 0.758, "400 K": 0.879, "500 K": 0.956, "600 K": 1.01}, "vibrational_entropy_at_300_k_j_per_k_and_mole_of_atoms": 16.6, "zero_point_energy_mev_per_atom": 88.1}, "vibrations": {"method": "Our sums over the same harmonic r²SCAN+rVV10 modes and Allen–Feldman diffusivities of our DFT code, with the cells pooled. A participation ratio is 1 where all atoms share a mode's energy equally.", "known_error": "They weren't checked against measurements. In four cells of various glasses, VASP's wavenumbers agreed within about 5 cm⁻¹ (root mean square). So small a cell describes the lowest band poorly, and overstates a localised mode's participation ratio.", "columns": ["per cent of the modes", "their mean diffusivity in mm²/s", "per cent of the conductivity at 300 K", "their mean participation ratio at Γ", "per cent of the infrared intensity at Γ, by the Born charges of every cell"], "by_wavenumber_per_cm": {"0 to 100": [7.9, 0.618, 16.6, 0.16, 0.9], "100 to 200": [14.8, 0.549, 26.8, 0.35, 2.3], "200 to 300": [13.4, 0.527, 21.6, 0.47, 2.9], "300 to 400": [12.6, 0.443, 15.4, 0.46, 5.7], "400 to 500": [9.6, 0.331, 7.6, 0.41, 7.3], "500 to 600": [7.7, 0.255, 4.0, 0.33, 6.9], "600 to 700": [8.7, 0.258, 3.7, 0.31, 13.0], "700 to 800": [8.2, 0.219, 2.4, 0.26, 15.6], "800 to 900": [4.8, 0.124, 0.6, 0.11, 13.5], "900 to 1000": [5.8, 0.155, 0.7, 0.11, 14.8], "1000 to 1100": [5.2, 0.199, 0.6, 0.1, 13.7], "1100 to 1200": [1.3, 0.138, 0.1, 0.05, 3.0], "1200 to 1300": [0.1, 0.062, 0.0, 0.02, 0.2]}}, "dielectric_response": {"method": "Perturbation theory in r²SCAN+rVV10 by our DFT code, on a shifted 2×2×2 mesh, with the ions' part from the harmonic modes at Γ. One soft mode can dominate that part in a cell, so these are medians over every cell.", "known_error": "These weren't themselves checked against measurements. In 356 oxide cells both constants were a median 2% above those of a method in VASP, whose static constant erred by about 25% against measured oxides. That one was 1.6 to 1.8 times too high for five of nine films with much La or Zr, and only 0.4 to 0.6 of the four highest measured constants, those of Nb₂O₅, SrTa₂O₆, LaLuO₃ and a bismuth borate.", "electronic_dielectric_constant": 2.37, "static_dielectric_constant": 7.1, "mean_born_charges_e": {"Al": 2.56, "K": 1.19, "O": -1.68, "Si": 2.98}}, "run_times": ["r²SCAN+rVV10 relaxation, perturbation theory with a field and Allen–Feldman sums in our DFT code, 6 runs (98 to 102 atoms): 391 to 534 s each on 16 vCPUs (AMD EPYC)."]}